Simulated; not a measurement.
{"formula": "KInPaCl6", "space_group": "P-31c", "property": "magnetic ordering temperature, exchange couplings and magnons", "method": {"name": "r²SCAN+rVV10 fit to collinear orders' energies, with a classical Monte Carlo", "program": "The DFT code and UppASD 6.0.2", "known_error": "Our tests had too few crystals with such spins to give its error."}, "notes": ["These values belong to the calculated collinear order, which may well not be the real one, and another order would have others.", "The couplings are from the energies of collinear orders, with the relaxed crystal held. 9 runs were made, in cells of up to 36 atoms. The k-meshes have 9 to 18 points.", "The remaining notes are on the crystal's structure and ground state.", "Few compounds of Pa have been made, so a missing competing phase is likelier than usual.", "A partly filled 5f shell has several states in r²SCAN, and a calculation can end in one that is up to 0.1 eV per atom above the lowest, with another gap and another ranking of the magnetic orders.", "r²SCAN puts the filled 5f levels of protactinium too high and the empty ones too low, so the real gap may be much wider than r²SCAN's, as it was by 1.5 to 2 eV in our tests of three dioxides.", "With spin–orbit coupling a gap in r²SCAN+rVV10 is usually too narrow, so it needn't be nearer the real one than the gap without.", "r²SCAN+rVV10 can choose the wrong magnetic order, or give one to a crystal that really has none."], "caution": "Some of these results are doubtful; see the notes after them.", "values": {"curie_temperature_K": null}, "structure": {"cell": {"a": 7.672, "c": 11.839}, "sites": [["K", "2c", "1/3", "2/3", 0.25], ["In", "2b", 0, 0, 0], ["Pa", "2d", "2/3", "1/3", 0.25], ["Cl", "12i", 0.0451, 0.3827, 0.6241]], "relaxed_in": "r²SCAN+rVV10", "starting_structure": "a calculated one from the Alexandria database"}, "ground_state": {"method": "r²SCAN+rVV10", "program": "dft", "energy_above_hull_meV_per_atom": 32, "magnetic_order": "ferromagnetic", "kind_of_order_is_decided_in_this_method": false}, "notes_on_the_results": {"notes": ["The fit is too poor for any of the figures below to be given as a value. Such a misfit comes from couplings of more than two spins, from orbitals that are filled differently in different orders, or from longer couplings than could be fitted.", "They are fitted to E = −Σ J e·e over pairs of unit vectors, so a positive J favours parallel spins. There are 2 couplings, out to 7.7 Å, which take in those of longer bonds. Of the couplings, 1 is too small to tell from none, and taken as none. The fit misses the energies by 0.02 meV per spin, where those energies span 0.04 meV per spin. The spins are Pa 1.0 μB, by the orders' net moments. Spin–orbit coupling is left out, and the functional describes the f moments of Pa badly, so what follows may be far from the truth.", "No coupling reaches 0.01 meV, so its spins are as good as free, and there are no values.", "The remaining notes are on the crystal's structure and ground state.", "The ground state's moments on protactinium are the spins alone, without the orbital moments that spin–orbit coupling brings. The real moments on protactinium, and their order, may be quite different, or they may vanish.", "The magnetic order is undecided, since the lowest states are too close to rank with confidence. The spins lie 7.4 Å or more apart and hardly couple, so they would be paramagnetic at all but the lowest temperatures."]}, "run_times": {"this_property": ["r²SCAN+rVV10 single point, 2 runs (18 atoms, 18 k-points, spin-polarised): 24 to 32 s each on 4 vCPUs (Intel Xeon).", "r²SCAN+rVV10 single point, 7 runs (36 atoms, spin-polarised): from 12 s (9 k-points) to 22 s (12 k-points) on 16 vCPUs, summing to 2.0 min.", "Together these used 36 vCPU-minutes."]}}